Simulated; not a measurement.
{"material": "monolayer α-In₂Se₃ (octahedral In down) on Mg(0001)", "family": "contacts to monolayer semiconductors", "design": {"channel": "octa-down-In2Se3", "contact": "Mg", "face": null}, "method": "r²SCAN+rVV10 with PAW at 420 eV and 0.1 eV of Gaussian smearing relaxes one sheet on a slab at least 6.5 Å thick, from a structure that the learned potential PET-MAD has chosen and relaxed. A metal's values are the mean of two thicknesses. The free sheet's band edges are HSE06's, with spin–orbit shifts from r²SCAN in VASP.", "check_against_measurements": {"summary": "Against published spectra of 18 monolayers on clean conductors (such as those of Bruix et al.), hole barriers were 0.20 eV off (root mean square, and 0.64 at worst), and the change from one channel to another 0.13 eV off, while three monolayer transistors' electron barriers (Xing et al. and Liu et al.) were 0.16 to 0.63 eV under the calculated ones. The change from one contact to another is much less sure: in those spectra it was 0.23 eV off, no better than predicting no change (0.20), and in devices, mostly of thicker flakes that were calculated as one sheet, it was 0.34 eV off against 0.42, a gain that rests on one laboratory's series, with only 5 of 14 large calculated changes measured at half their size or more. One more measured contact gave no result, as its relaxation didn't settle. A later comparison, with one spectrum each of MoSSe, WSSe, PtTe₂, phosphorene, arsenene and PbI₂ (such as that of Sakano et al.), was worse: their hole barriers were 0.38 eV off (0.73 for phosphorene), and a change of channel 0.41 eV, against 0.73 for predicting none. Beyond those, only the dichalcogenides of Mo and W, PtSe₂, InSe and GaSe were compared. The other properties, the metallic compounds and most of the other contacts weren't.", "properties": {"electron barrier": {"bar": "missed, with an error of 0.23 eV in a change of contact in spectra, against 0.20 for predicting no change, though it met the bar in devices and, over all the spectra, for a change of channel", "least_change_taken_as_resolved": "0.45 eV"}, "hole barrier": {"bar": "missed, with an error of 0.23 eV in a change of contact in spectra, against 0.20 for predicting no change, though it met the bar in devices and, over all the spectra, for a change of channel", "least_change_taken_as_resolved": "0.45 eV"}}, "failed": {"a barrier's change between two contacts, against spectra": "an error in a change of 0.23 eV, against a bar of 0.40 and 0.20 for predicting no change, though it beat that against devices"}}, "no_result": "The atoms were still rearranging after 58 steps of relaxation.", "run_times": ["starting structure from the learned potential PET-MAD, 2 runs (149 to 170 atoms): 114 to 130 s each on 16 vCPUs (AMD EPYC, Intel Xeon).", "r²SCAN+rVV10 relaxation in our DFT code, 5 runs (149 to 170 atoms): 770 to 4,933 s each on 60 vCPUs (AMD EPYC).", "r²SCAN+rVV10 single point in our DFT code (149 atoms): 163 s on 60 vCPUs (AMD EPYC).", "r²SCAN+rVV10 single points on the whole and its two parts in our DFT code (149 atoms): 388 s on 60 vCPUs (AMD EPYC)."]}